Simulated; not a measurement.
{"series": "Loss of OiPr from Hf(OiPr)ₙ(NMe2)₄₋ₙ as a radical, in the gas", "what_changes": "the number of OiPr ligands, n", "about": "These values are gathered from the members' own records, and the series may have further members that aren't given here. A pair of members is compared in the methods that have both. The methods disagree on it if two put it in opposite orders, each by more than any stated margin, and it's otherwise too close to tell if one is within that margin. Signs are counted likewise. A percentage is null where the mean size is within the margin. Agreement between methods doesn't show that they're right.", "quantities": [{"quantity": "the reaction's enthalpy at 298 K, in kJ/mol", "methods_and_checks": ["Single points, in Gaussian bases, on PBE0-D3(BJ) structures, with shared vibrational and spin–orbit terms. CCSD(T) is in a triple-zeta basis, with MP2's correction to quadruple zeta. A member may never have been made. The check that follows covers only the members that are marked as within it. On 30 measured transition metals' bond enthalpies (nearly all to F, Cl or methyl, and none of them to Zr or Hf), ωB97M-V is off by a mean of 18 kJ/mol (4.8%), and passes the marks that were set beforehand."], "members": [{"member": "Hf(NMe2)3(OiPr)", "ωB97M-V": 515.9, "PBE0-D3(BJ)": 491.2, "r²SCAN-D4": 487.5, "ωB97M(2)": 518.7, "CCSD(T)": 525.1}, {"member": "Hf(NMe2)2(OiPr)2", "ωB97M-V": 509.3, "PBE0-D3(BJ)": 485.4, "r²SCAN-D4": 482.1, "ωB97M(2)": 511.5, "CCSD(T)": 518.5}, {"member": "Hf(NMe2)(OiPr)3", "ωB97M-V": 499.3, "PBE0-D3(BJ)": 478.2, "r²SCAN-D4": 473.1, "ωB97M(2)": 500.6, "CCSD(T)": 509.4}, {"member": "Hf(OiPr)4", "ωB97M-V": 497.6, "PBE0-D3(BJ)": 477.4, "r²SCAN-D4": 471.3, "ωB97M(2)": 498.7}], "agreement": {"margin": 4.0, "all methods": {"on_each_member's_sign": {"agree": 4, "disagree": 0}, "on_each_pair's_order": {"agree": 5, "disagree": 0, "too_close_to_tell": 1}}, "PBE0-D3(BJ) against ωB97M-V": {"on_each_member's_sign": {"agree": 4, "disagree": 0}, "on_each_pair's_order": {"agree": 5, "disagree": 0, "too_close_to_tell": 1}, "mean_difference": -22.5, "mean_absolute_difference_as_percent_of_the_mean_size": 4.4, "mean_absolute_difference_in_changes_between_members_as_percent_of_their_mean_size": 25.1}, "r²SCAN-D4 against ωB97M-V": {"on_each_member's_sign": {"agree": 4, "disagree": 0}, "on_each_pair's_order": {"agree": 5, "disagree": 0, "too_close_to_tell": 1}, "mean_difference": -27.0, "mean_absolute_difference_as_percent_of_the_mean_size": 5.3, "mean_absolute_difference_in_changes_between_members_as_percent_of_their_mean_size": 11.6}, "ωB97M(2) against ωB97M-V": {"on_each_member's_sign": {"agree": 4, "disagree": 0}, "on_each_pair's_order": {"agree": 5, "disagree": 0, "too_close_to_tell": 1}, "mean_difference": 1.85, "mean_absolute_difference_as_percent_of_the_mean_size": 0.4, "mean_absolute_difference_in_changes_between_members_as_percent_of_their_mean_size": 9.2}, "CCSD(T) against ωB97M-V": {"on_each_member's_sign": {"agree": 3, "disagree": 0}, "on_each_pair's_order": {"agree": 3, "disagree": 0}, "mean_difference": 9.5, "mean_absolute_difference_as_percent_of_the_mean_size": 1.9, "mean_absolute_difference_in_changes_between_members_as_percent_of_their_mean_size": 5.4}}}, {"quantity": "the length of the bond that breaks, in Å", "methods_and_checks": ["Relaxed in PBE0-D3(BJ), in the DFT code. On 33 measured gas-phase bond lengths, PBE0-D3(BJ) is off by a mean of 0.009 Å (0.5%), and passes the marks that were set beforehand."], "members": [{"member": "Hf(NMe2)3(OiPr)", "PBE0-D3(BJ)": 1.93}, {"member": "Hf(NMe2)2(OiPr)2", "PBE0-D3(BJ)": 1.926}, {"member": "Hf(NMe2)(OiPr)3", "PBE0-D3(BJ)": 1.929}, {"member": "Hf(OiPr)4", "PBE0-D3(BJ)": 1.92}]}]}